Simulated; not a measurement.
{"formula": "NaYAt4", "space_group": "P2/m", "property": "refractive index and optical absorption", "method": {"name": "r²SCAN+rVV10 by independent particles, moved to HSE06's gap, without excitons, local fields, phonons or spin–orbit coupling", "program": "dft", "known_error": "In our tests on 54 crystals with direct gaps over 1.2 eV, it missed the refractive index measured below the gap by 3% on average, while Abbe numbers were about a quarter too high, and absorption near the edge was often only half the measured."}, "notes": ["Local fields would lower the index and the absorption most for light polarised perpendicular to its layers. In our tests on four layered semiconductors, that index less the one within the layers was 0.2 to 0.6 too high, so a large birefringence may be half the real one, and a small one many times too small or of the wrong sign. If p, d or f levels of At form a band edge, spin–orbit coupling mixes them, which can brighten a weak or forbidden transition, though not one that parity forbids, and can shrink the spread between polarisations.", "The onsets share the error of HSE06's gap. We have no test against measurement on compounds of Po or At, and in our tests on 56 of Tl, Pb or Bi, HSE06 without spin–orbit coupling missed the measured gap by 0.5 eV on average, and was usually too wide.", "The remaining notes are on the crystal's structure and ground state.", "Nearly all the compounds of At from which the hull is built are copies of like elements' compounds, so a missing competing phase is likelier than usual.", "Spin–orbit coupling, left out unless a result names it, is strong in At. In our r²SCAN tests it raised four astatides' formation energies by 0.2 eV per At atom, lowered KAtF₄'s by as much, and narrowed the astatides' gaps by up to 0.9 eV.", "The gap in r²SCAN+rVV10 is typically 20 to 30% too narrow, by our tests.", "With spin–orbit coupling a gap in r²SCAN+rVV10 is usually too narrow, so it needn't be nearer the real one than the gap without."], "caution": "Some of these results are doubtful; see the notes after them.", "structure": {"cell": {"a": 7.13, "b": 4.475, "c": 7.857, "beta": 89.79}, "sites": [["Na", "1a", 0, 0, 0], ["Y", "1f", 0, 0.5, 0.5], ["At", "2m", 0.2601, 0, 0.6582], ["At", "2n", 0.258, 0.5, 0.1827]], "relaxed_in": "r²SCAN+rVV10", "starting_structure": "a guess, made by putting other elements into another crystal's structure, with its cell estimated from like compounds, by learned potentials and a fit to DFT's volumes"}, "values": {"refractive_index_at_long_wavelengths": 2.17, "electronic_permittivity": 4.72, "refractive_index_at_589_nm": 2.29, "refractive_index_at_589_nm_by_polarisation": {"at 42° from c": 2.25, "along b": 2.3, "at 42° from a": 2.33}, "birefringence_at_long_wavelengths": 0.058, "birefringence_at_589_nm": 0.078, "abbe_number": 12, "onset_of_direct_absorption_at_1_per_μm_eV": 2.81, "onset_above_band_gap_eV": 0.06, "onset_of_direct_absorption_at_10_per_μm_eV": 3.9, "direct_absorption_at_589_nm_per_μm": 0, "efficiency_of_an_ideal_solar_cell_0.5_μm_thick_by_direct_absorption_percent": 5.1}, "ground_state": {"method": "r²SCAN+rVV10", "program": "dft", "energy_above_hull_meV_per_atom": 12, "magnetic_order": "none"}, "notes_on_the_results": {"notes": ["Every transition is moved up by 0.51 eV, which makes the least direct gap 2.76 eV, as in HSE06. That is also its band gap.", "The transition across r²SCAN+rVV10's least direct gap, at Γ, is weak: its Kane energy 2|p|²/m is 0.26 eV, as a mean over polarisations. That is summed over the 2 transitions within about 0.03 eV of the lowest. The first transition at that point whose mean Kane energy is 1 eV or more lies 1.33 eV higher.", "Some polarisation reaches 1 per μm at 2.76 eV, and at 3.89 eV all of them do, a spread of 1.13 eV. The first polarisation lies along b and the last at 14° from c, 90° apart. In between, the strongest absorption falls back to 1.4 per μm, at 3.15 eV.", "Up to 10 eV, the mean ε₂, smoothed by 0.1 eV, has peaks of 7.3 at 4.2 eV and 7.1 at 6.4 eV.", "Sunlight (AM1.5G) offers 3.5 mA/cm² above the band gap of 2.76 eV, of which a film 500 nm thick on a mirror, with no reflection at its front, absorbs 2.3. With only the radiative loss of a perfect absorber with that gap, a film's efficiency would be 5.1%.", "Spin–orbit coupling, which is left out, narrows the least direct gap by 0.96 eV, and may move the onsets by as much. The absorption at 589 nm could then be much stronger. The Abbe number would be lower, with the edge so near to blue light. A solar cell's efficiency could be far from this one."]}, "run_times": {"this_property": ["HSE06 single point with band energies (6 atoms, 48 k-points, bands at 4 k-points): 44 s on 16 vCPUs (Intel Xeon).", "r²SCAN+rVV10 single point with independent-particle optics, 2 runs (6 atoms, 72 k-points): 40 s (1 k-point for the optics, 19 empty bands) and 16 min (48 empty bands, k·p interpolation between the k-points) on 4 vCPUs (Intel Xeon).", "Together these used 79 vCPU-minutes."]}}